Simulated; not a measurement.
{"formula": "Cs2Ce2O5", "space_group": "C2/m", "property": "band gap", "method": {"name": "HSE06, without phonons or spin–orbit coupling, but for the values that name the coupling", "program": "dft", "known_error": "In our three tests on gaps that end in an empty f level, HSE06 without spin–orbit coupling lay 0 to 1.1 eV above the measured optical gap."}, "notes": ["The change that spin–orbit coupling makes to the gap is from HSE06 made self-consistent with it.", "Coordinates of k are in the reciprocal axes of the conventional cell."], "structure": {"cell": {"a": 13.27, "b": 4.355, "c": 7.466, "beta": 100.33}, "sites": [["Cs", "4i", 0.3902, 0, 0.6424], ["Ce", "4i", 0.1442, 0, 0.8971], ["O", "2a", 0, 0, 0], ["O", "4i", 0.1347, 0, 0.6301], ["O", "4i", 0.3174, 0, 0.0233]], "relaxed_in": "r²SCAN", "starting_structure": "a calculated one from the Alexandria database"}, "values": {"band_gap_eV": 3.82, "gap_type": "direct", "valence_top_at": "zone-boundary point k = (0, 0, 0.5)", "conduction_bottom_at": "zone-boundary point k = (0, 0, 0.5)", "least_direct_gap_eV": 3.82, "band_gap_with_spin_orbit_eV": 3.69, "valence_top_with_spin_orbit_at": "Γ", "conduction_bottom_with_spin_orbit_at": "Γ", "least_direct_gap_with_spin_orbit_eV": 3.69}, "ground_state": {"method": "r²SCAN", "program": "dft", "energy_above_hull_meV_per_atom": 97, "band_gap_eV": 2.3, "magnetic_order": "none"}, "notes_on_the_results": {"notes": ["The conduction bands are as low at Γ, to within 0.01 eV."]}, "run_times": {"this_property": ["HSE06 single point with band energies, 2 runs (9 atoms): 73 s (48 k-points, bands at 1 k-point) and 78 s (45 k-points, bands at 6 k-points) on 16 vCPUs (Intel Xeon).", "r²SCAN+SOC single point with band energies (9 atoms, 36 k-points, with a search for the band edges over many further k-points): 10 s on 16 vCPUs (Intel Xeon).", "HSE06+SOC single point with band energies (9 atoms, 45 k-points, bands at 1 k-point): 7.8 min on 16 vCPUs (Intel Xeon).", "Together these used 2.8 vCPU-hours."]}}